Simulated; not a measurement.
{"formula": "MnScInBr6", "space_group": "P312", "property": "altermagnetism and spin splitting", "method": {"name": "r²SCAN+U+rVV10 (U = 1.7 eV on Mn)", "program": "dft", "known_error": "Its classing of a given order agreed with a second analysis for all 137 antiferromagnets in our tests, so it is as sure as the calculated order and structure."}, "notes": ["The remaining notes are on the crystal's structure and ground state.", "In our tests on five chlorides and bromides, the gap in r²SCAN with a U was up to 1.5 eV too narrow.", "r²SCAN+U+rVV10 can choose the wrong magnetic order, or give one to a crystal that really has none."], "structure": {"cell": {"a": 6.907, "c": 6.94}, "sites": [["Mn", "1a", 0, 0, 0], ["Sc", "1c", "1/3", "2/3", 0], ["In", "1f", "2/3", "1/3", 0.5], ["Br", "6l", 0.0411, 0.3371, 0.2225]], "relaxed_in": "r²SCAN+U+rVV10 (U = 1.7 eV on Mn)", "starting_structure": "a calculated one from the Alexandria database"}, "values": {"is_altermagnet": false, "largest_spin_moment_within_a_sphere_μB": 4.55}, "ground_state": {"method": "r²SCAN+U+rVV10", "program": "dft", "energy_above_hull_meV_per_atom": 32, "magnetic_order": "antiferromagnetic"}, "notes_on_the_results": {"notes": ["In the calculated order, spins are parallel out to 6.91 Å, and opposed in all of the Mn–Mn pairs at 6.94 Å and in all at 9.79 Å. The real crystal's pattern can be another.", "It isn't an altermagnet, since a translation takes one spin's atoms to the other's, which makes the two spins' bands the same at every k-point. None of the orders that were searched is one."]}}